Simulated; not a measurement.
{"formula": "BaPdSn2Si", "space_group": "I4mm", "property": "orbital make-up of the electronic states", "method": {"name": "r²SCAN, with Löwdin's projections of the states", "program": "our DFT code", "known_error": "In our tests on 61 crystals, our DFT code and VASP agreed within 0.05 eV on a centre and 1 point on a share nine times in ten, but another choice of orbitals often changes a share by 10 to 60% of itself, and typically moves a centre by 0.1 eV, or by 0.3 for an early metal's d and 0.7 for a metal's p."}, "notes": ["Our DFT code projects the states on free atoms' orbitals, made orthogonal by Löwdin's method, and our own script averages over energy, so counts and shares are approximate.", "A shell's centre is the mean energy of the middle 80% of its filled states, over all its element's atoms, and its marks are the means around their 10% and 90% points. Its count includes its share of the bonds, so a formally empty shell has one too.", "Energies are from the Fermi level, and states are counted down to −12 eV, or −17 for Ba 5p, Sn 5s, Sn 5p and Si 3p. A shell may have gaps between its marks, so its centre is a mean and needn't be a level. Weight in a distant band can pull a mark far out, and the centre too.", "Densities of states are of both spins, and are converged to about 5%, except beside narrow peaks and in dips. Those at the Fermi level are averaged over about 0.1 eV, so beside a steep edge they take in its tail.", "The rest of the states lies in shells that aren't named, such as most elements' outer s, or in no orbital, as between the atoms. Most metals' empty p shells aren't projected on, so their neighbours' counts and shares take in part of that weight.", "The empty d shell of Ba is projected on for the shares, and not for the counts.", "The d shell of Ba is wide enough to take in part of the neighbours' states, so its weight at the Fermi level can be too high.", "These states are calculated without spin–orbit coupling, which would split Ba 5p and Sn 5p."], "values": {"filled_shells": {"Ba 5p": {"electrons_per_atom": 6.0, "centre_eV": -13.62, "lower_mark_eV": -13.8, "upper_mark_eV": -12.6}, "Pd 4d": {"electrons_per_atom": 9.4, "centre_eV": -3.5, "lower_mark_eV": -4.7, "upper_mark_eV": -2.1}, "Sn 5s": {"electrons_per_atom": 1.6, "centre_eV": -7.07, "lower_mark_eV": -9.9, "upper_mark_eV": -1.8}, "Sn 5p": {"electrons_per_atom": 2.8, "centre_eV": -3.07, "lower_mark_eV": -8.1, "upper_mark_eV": -0.7}, "Si 3p": {"electrons_per_atom": 3.0, "centre_eV": -2.9, "lower_mark_eV": -7.3, "upper_mark_eV": -0.7}}, "states_at_the_fermi_level_per_eV_per_atom": 0.32, "mean_states_per_eV_per_atom_in_ranges_from_the_fermi_level": {"−1.5 to 0 eV": 0.46, "−0.3 to 0 eV": 0.32, "0 to 0.3 eV": 0.35, "0 to 1.5 eV": 0.28}, "shares_at_the_fermi_level_percent": {"Sn 5p": 39, "Si 3p": 22, "Ba 5d": 14, "Pd 4d": 10, "Sn 5s": 6, "the rest": 8}, "states_at_the_fermi_level_per_eV_per_atom_of_its_element": {"Ba 5d": 0.23, "Pd 4d": 0.16, "Sn 5s": 0.051, "Sn 5p": 0.31, "Si 3p": 0.35}}, "structure": {"cell": {"a": 4.753, "c": 10.87}, "sites": [["Ba", "2a", 0, 0, 0], ["Pd", "2a", 0, 0, 0.368], ["Sn", "4b", 0, 0.5, 0.2441], ["Si", "2a", 0, 0, 0.5899]], "relaxed_in": "r²SCAN", "starting_structure": "a calculated one from the Open Quantum Materials Database"}, "ground_state": {"method": "r²SCAN", "program": "our DFT code", "energy_above_hull_meV_per_atom": 45, "magnetic_order": "none"}, "notes_on_the_results": {"notes": ["Within 1.5 eV of the Fermi level the density of states, per eV and atom and averaged over about 0.1 eV, is highest (0.68) at the upper end of that range. Within 1.5 eV of the Fermi level it is lowest (0.17) at +0.80 eV."]}, "run_times": {"this_property": ["Our DFT code, r²SCAN single point with density of states, 2 runs (5 atoms, 8×8×8 k-mesh, 15×15×15 k-mesh for the density of states): 54 to 58 s each on 4 vCPUs (AMD EPYC).", "Of these, the runs added for the analysis of the shells (methods run: r²SCAN) used 3.6 vCPU-minutes.", "Of these, the runs added for the analysis of the Fermi level (methods run: r²SCAN) used 3.9 vCPU-minutes.", "A calculation may also rest on runs that weren't added for it."]}}